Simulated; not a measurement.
{"formula": "Ag2ScCl5", "space_group": "Cmcm", "property": "band gap", "method": {"name": "HSE06, without phonons or spin–orbit coupling, but for the values that name the coupling", "program": "dft"}, "notes": ["HSE06's band edges were sought on its k-mesh, at points where the ground state's bands lie at or near their edges, and where its own levels pointed to a narrower gap. So a place that symmetry doesn't fix is usually taken from those bands, and is only rough.", "Coordinates of k are in the reciprocal axes of the conventional cell."], "values": {"band_gap_eV": 4.06, "gap_type": "indirect", "valence_top_at": "near k = (0.44, 0, 0)", "conduction_bottom_at": "zone-boundary point k = (0, 1, 0)", "least_direct_gap_eV": 4.33, "least_direct_gap_at": "Γ", "band_gap_with_spin_orbit_eV": 4.03}, "structure": {"cell": {"a": 4.976, "b": 12.938, "c": 13.052}, "sites": [["Ag", "8f", 0, 0.1522, 0.0531], ["Sc", "4c", 0, 0.8177, 0.25], ["Cl", "4c", 0, 0.2929, 0.25], ["Cl", "8f", 0, 0.0493, 0.6215], ["Cl", "8f", 0, 0.3174, 0.6065]], "relaxed_in": "r²SCAN+rVV10", "starting_structure": "a calculated one from the Alexandria database"}, "ground_state": {"method": "r²SCAN+rVV10", "program": "dft", "energy_above_hull_meV_per_atom": 78, "band_gap_eV": 2.81, "magnetic_order": "none"}, "notes_on_the_results": {"notes": ["The gap with spin–orbit coupling is HSE06's, less the 0.03 eV that the coupling takes from the gap in r²SCAN on this structure."], "on_the_method": {"known_error": "In our tests on ten ionic halides to which it gave 4 to 6 eV, HSE06 was 1.1 to 2.6 eV narrower than the measured band gap."}}, "run_times": {"this_property": ["HSE06 single point with band energies (16 atoms, 24 k-points, bands at 6 k-points): 44 s on 16 vCPUs (Intel Xeon).", "r²SCAN single point, 2 runs (16 atoms): 15 s (24 k-points) and 28 s (96 k-points) on 4 vCPUs (Intel Xeon).", "r²SCAN single point with band energies (16 atoms, 24 k-points, bands at 57 k-points): 12 s on 16 vCPUs (Intel Xeon).", "r²SCAN single point with band energies, 2 runs (16 atoms, 24 k-points): 16 s (bands at 10 k-points) and 25 s (bands at 28 k-points) on 4 vCPUs (Intel Xeon).", "r²SCAN+SOC single point with band energies (16 atoms, 24 k-points, with a search for the band edges over many further k-points): 26 s on 16 vCPUs (Intel Xeon).", "Together these used 27 vCPU-minutes.", "Of these, the runs added for a study of the band edges with spin–orbit coupling (methods run: r²SCAN, r²SCAN+SOC) used 16 vCPU-minutes.", "A calculation may also rest on runs that weren't added for it."]}}